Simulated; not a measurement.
{"formula": "AgPO3", "space_group": "P2_1/c", "property": "point defect", "of": {"defect": "F on O's site", "site": ["O", "4e", 0.3842, 0.7256, 0.0565]}, "method": {"name": "DD-RSH-CAM supercell at one k-point, with the atoms held where r²SCAN left them after a search in PBEsol, and corrected for its size", "program": "VASP 6.6.1, with our DFT code for the band gap and the permittivities, and pydefect 0.10.1 for the correction", "known_error": "Seventeen donors' levels were 0.19 eV from measured ones on average, but the six deeper than 0.1 eV were 0.4 off and the worst 1.7."}, "notes": ["Charges from +1 to −1 were calculated, in a supercell of 80 atoms whose images lie 10.4 Å apart. There, at one mean-value k-point, away from Γ, VASP relaxed twelve defect structures with PBEsol, and then, with r²SCAN, the best at each charge that the defect held. A relaxation stops, often at its first step in the second functional, once it is predicted to gain under 4 meV more in the first or 8 meV in the second, and that gain is counted. One that runs out of steps may have up to 50 meV left. The size correction (after Kumagai and Oba) uses a static permittivity of 7.1 to 10.5 by axis. Of three sites it is on the one that is lowest at a charge of +1, by 0.00 and 1.33 eV in PBEsol. Its other charges were started only there, and on another site its levels may differ.", "VASP then ran DD-RSH-CAM on four of the defect's structures and on the perfect cell, with the atoms held. Those are the states that were stable in r²SCAN or might become so, and the hybrid hasn't tested any other charge. The valence-band top is the perfect cell's highest level, moved by r²SCAN's step from its k-point to the true top, and the gap of 6.0 eV is DD-RSH-CAM's by our DFT code. DD-RSH-CAM's share of exact exchange falls from 100% at short range to 32% at long range, which is the inverse of the crystal's electronic permittivity, and is half way between at 0.3 Å.", "Only the nearest neighbours are listed, so longer bonds may be left out.", "In our tests on nine oxides of Zn, Cd or main-group metals, DD-RSH-CAM's gap was always wider than the measured one, by 0.7 eV on average. So this gap may be too wide, and levels may lie nearer one edge or both than is given.", "The remaining notes are on the crystal's structure and ground state.", "A crystal with this formula and space group has been made, but this one began from another, predicted structure, and needn't have the same arrangement of atoms.", "r²SCAN puts Cu's and Ag's filled d levels too high, so such a compound's gap is typically 0.8 to 1.5 eV too narrow, and can close."], "caution": "Some of these results are doubtful; see the notes after them.", "values": {"host_band_gap_eV": 5.99, "stable_charges": [1, -1], "transition_levels": [{"charges": "+1/-1", "above_valence_band_eV": 4.87, "below_conduction_band_eV": 1.11}]}, "structure": {"cell": {"a": 5.825, "b": 4.278, "c": 11.272, "beta": 109.72}, "sites": [["Ag", "4e", 0.1685, 0.139, 0.4222], ["P", "4e", 0.3563, 0.6277, 0.6709], ["O", "4e", 0.1174, 0.4928, 0.6679], ["O", "4e", 0.4335, 0.6309, 0.2868], ["O", "4e", 0.3842, 0.7256, 0.0565]], "relaxed_in": "r²SCAN", "starting_structure": "a calculated one from the Alexandria database"}, "ground_state": {"method": "r²SCAN", "program": "our DFT code", "energy_above_hull_meV_per_atom": 14, "magnetic_order": "none"}, "notes_on_the_results": {"notes": ["As the Fermi level rises through the gap, the defect's charge goes from +1 to −1. (+1/−1) lies 4.87 eV above the valence-band top and 1.11 eV below the conduction-band bottom. It takes more than one electron at once (negative U), and there the charge 0 lies 0.42 eV higher.", "Counting from the valence-band top, the study from r²SCAN's energies, in HSE06's gap of 3.8 eV, has (+1/−1) at 2.83 eV. That puts (+1/−1) 0.99 eV below HSE06's conduction-band bottom.", "At a charge of +1, it has 1 P at 1.55 Å, where O had 1 P at 1.49 Å. At a charge of −1, it has 2 Ag at 2.22 to 2.34 Å, 1 P at 2.27 Å and 2 O at 2.47 to 2.68 Å, where O had 1 P at 1.49 Å, 1 Ag at 2.24 Å and 1 O at 2.45 Å, and lies 0.3 Å off the site, and one O atom has moved 1.0 Å away from the defect's site.", "At a charge of −1, DD-RSH-CAM leaves a force of 2.0 eV/Å, net of any in the perfect cell, on an atom, so that state might gain up to some tenths of an eV by relaxing.", "The remaining notes are on the crystal's structure and ground state.", "The crystal's relaxation moved far from the starting structure.", "The crystal lies 14 meV per atom above another structure of this formula, a measured one (COD 2229539) in space group P2_1/c too but with its atoms arranged differently."]}, "run_times": {"this_property": ["Our DFT code, r²SCAN DFPT permittivity and Born charges with their ground state (20 atoms, 60 k-points, further k-points of its own for the field's response): 16 s on 16 vCPUs (AMD EPYC).", "Our DFT code, RPA@r²SCAN dielectric matrix at one q-point with its ground state (20 atoms, 4 k-points, 1,103 empty bands, 150 eV screening cutoff): 25 s on 16 vCPUs (AMD EPYC).", "Our DFT code, DD-RSH-CAM single point (20 atoms, 40 k-points): 84 s on 16 vCPUs (Intel Xeon).", "Our DFT code, r²SCAN single point (20 atoms, 36 k-points): 13 s on 4 vCPUs (Intel Xeon).", "Our DFT code, r²SCAN single point (20 atoms, 150 k-points): 10 s on 16 vCPUs (Intel Xeon).", "Our DFT code, HSE06 single point (20 atoms, 40 k-points): 70 s on 16 vCPUs (Intel Xeon).", "Our DFT code, r²SCAN single point with band energies (20 atoms, 80 k-points, bands at 4 k-points): 25 s on 4 vCPUs (Intel Xeon).", "Our DFT code, r²SCAN DFPT Γ-point phonons, permittivity and Born charges with their ground state (20 atoms, 60 k-points, further k-points of its own for the field's response): 87 s on 16 vCPUs (Intel Xeon).", "pydefect, finite-size charge corrections, 16 runs: 1 to 3 s each on 4 vCPUs, summing to 30 s.", "Its runs, timed or not, include those on the perfect crystal, and the semilocal search for the defect's structures."]}}